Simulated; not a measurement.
{"formula": "VCo4Ni2", "space_group": "P1", "property": "Bader charges", "method": {"name": "r²SCAN, with Bader's analysis of the density", "program": "our DFT code", "known_error": "In our tests on over 100 crystals, our DFT code's and VASP's mean charges of an element differed by 0.01 e in the median, and by about 0.3 e at most, in perchlorates, where our DFT code's match a calculation with all the electrons."}, "notes": ["Sites are numbered by element in the order of the structure's list, and are given only where an element's atoms differ by 0.05 e or more.", "A Bader charge is not an oxidation state: in a salt it's usually smaller, and in an alloy it also counts how the atoms share the space.", "Our own script averages the atoms' charges, and gives any maximum of the density on a bond between two like atoms of a non-metal or metalloid to those atoms.", "Electrons between the atoms, as in an electride, count as an atom's unless the density has a maximum there.", "The remaining notes are on the crystal's structure and ground state.", "r²SCAN puts the magnetic metals Cr, Fe and Co too low in energy beside many of their compounds, so one that has been made can seem unstable, most of all where that element is among its competing phases.", "r²SCAN can give a metal moments that are too large, or that the real one lacks, and can choose the wrong order."], "structure": {"cell": {"a": 4.947, "b": 5.61, "c": 6.099, "alpha": 111.97, "beta": 89.88, "gamma": 102.6}, "sites": [["V", "1a", 0, 0, 0], ["V", "1a", 0.4228, 0.7184, 0.5872], ["Co", "1a", 0.0645, 0.286, 0.438], ["Co", "1a", 0.1341, 0.5724, 0.8686], ["Co", "1a", 0.2165, 0.8625, 0.2917], ["Co", "1a", 0.3632, 0.4349, 0.1498], ["Co", "1a", 0.5, 0.0064, 0.0158], ["Co", "1a", 0.5746, 0.2872, 0.4323], ["Co", "1a", 0.6383, 0.5688, 0.8658], ["Co", "1a", 0.8586, 0.4351, 0.1518], ["Ni", "1a", 0.2816, 0.1444, 0.7193], ["Ni", "1a", 0.7138, 0.8594, 0.2934], ["Ni", "1a", 0.7817, 0.1455, 0.7205], ["Ni", "1a", 0.9257, 0.7165, 0.5755]], "relaxed_in": "r²SCAN", "starting_structure": "a calculated one from the Alexandria database"}, "values": {"mean_charges_e": {"V": 1.09, "Co": -0.11, "Ni": -0.33}, "charges_of_unlike_sites_e": {"Co1": -0.11, "Co2": -0.13, "Co3": -0.12, "Co4": -0.16, "Co5": -0.24, "Co6": 0.02, "Co7": -0.12, "Co8": 0.0, "Ni1": -0.3, "Ni2": -0.31, "Ni3": -0.3, "Ni4": -0.4}, "mean_basin_volumes_Å3": {"V": 9.2, "Co": 11.1, "Ni": 11.3}}, "ground_state": {"method": "r²SCAN", "program": "our DFT code", "energy_above_hull_meV_per_atom": 83, "magnetic_order": "ferrimagnetic"}, "run_times": {"this_property": ["Our DFT code, r²SCAN single point with Bader charges (14 atoms, 560 k-points, spin-polarised): 7.1 min on 16 vCPUs (Intel Xeon)."]}}